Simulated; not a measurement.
{"formula": "Ni(IO3)2", "space_group": "P2_1", "property": "band gap", "method": {"name": "HSE06, without phonons or spin–orbit coupling, but for the values that name the coupling", "program": "dft", "known_error": "In our tests on 44 magnetic insulators of 3d metals, HSE06 missed the measured gap, mostly an edge of absorption, by 0.7 eV on average, and was usually too wide."}, "notes": ["Whether the gap is direct is judged in the zone of the magnetic cell, which is twice as large as the crystal's primitive cell and folds its bands.", "Excitations within a partly filled d shell can absorb light far below this gap.", "That is with the moments along c, and is only an estimate, since a magnet's band edges may be other states in the two methods.", "The remaining notes are on the crystal's structure and ground state.", "r²SCAN can choose the wrong magnetic order, or give one to a crystal that really has none."], "values": {"band_gap_eV": 4.36, "gap_type": "indirect", "least_direct_gap_eV": 4.44, "band_gap_with_spin_orbit_eV": 4.28}, "structure": {"cell": {"a": 5.424, "b": 5.169, "c": 9.317, "beta": 90.19}, "sites": [["Ni", "2a", 0.2328, 0, 0.2458], ["I", "2a", 0.2612, 0.4258, 0.5682], ["I", "2a", 0.2693, 0.9056, 0.9004], ["O", "2a", 0.0182, 0.7621, 0.3708], ["O", "2a", 0.0891, 0.7067, 0.7764], ["O", "2a", 0.1519, 0.7804, 0.0697], ["O", "2a", 0.3375, 0.2061, 0.4214], ["O", "2a", 0.4432, 0.2208, 0.1048], ["O", "2a", 0.4718, 0.2784, 0.6982]], "relaxed_in": "r²SCAN", "starting_structure": "a calculated one from the Alexandria database"}, "ground_state": {"method": "r²SCAN", "program": "dft", "energy_above_hull_meV_per_atom": 0, "band_gap_eV": 2.74, "band_gap_with_spin_orbit_eV": 2.66, "magnetic_order": "antiferromagnetic"}, "notes_on_the_results": {"notes": ["The gap with spin–orbit coupling is HSE06's, less the 0.08 eV that the coupling takes from the gap in r²SCAN on this structure."]}, "run_times": {"this_property": ["HSE06 single point with band energies (36 atoms, 18 k-points, bands at 12 k-points, spin-polarised): 3.1 min on 32 vCPUs (Intel Xeon)."]}}